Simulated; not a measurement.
{"material": "amorphous Ge₃₄Te₅₀S₁₆", "family": "selector and phase-change alloys", "design": {"base": "Te", "second": "Ge", "second_percent": 34, "third": "S", "third_percent": 16, "fourth": null, "fourth_percent": 0}, "nominal_atomic_percent": {"Ge": 34.0, "S": 16.0, "Te": 50.0}, "method": "A learned potential (a NEP) cooled 6 melts of about 100 atoms (starting temperature 1200 K) at 0.7 K/ps, under 0.3 GPa, and another, PET-MAD, annealed them. r²SCAN+rVV10 then relaxed each glass's atoms and volume at 0 K. The melts were cooled under a load, which was chosen to bring six trial glasses near their measured densities. So fast a quench leaves more disorder than a real glass has, and the composition may really crystallise or unmix. The cells were relaxed in r²SCAN+rVV10 at one k-point, without spin, first by VASP and then more tightly by our DFT code, which moved a cell's atoms by up to 0.99 Å. The density, the neighbours, the spectrum and HSE06's levels are our DFT code's, of the cells as it left them. The moduli, the formation energy and any dielectric constant are VASP's, of the cells as VASP had left them. A cell counts as relaxed if no force is over 0.15 eV/Å. A learned potential proposes how the ions follow a strain or a field, and directions in which it slides are pinned. That can leave one cell's modulus a fifth too high. The moduli are Voigt's averages, an upper bound. Neighbours are counted within 0.4 Å of the sum of their covalent radii but not across four-membered rings, and their means are over the atoms. The mean bond length averages each kind of bond's median. The formation energy is from the elements' crystals and molecules, whose runs had their own cutoff and k-meshes, with no correction. The electrons' responses are plain r²SCAN's. The spectrum is our DFT code's, of independent electrons on a 2×2×2 mesh, with the empty bands raised by HSE06's shift. Tauc's line is fitted where α is 100,000 to 400,000 per cm. The index is at 1550 nm, from that spectrum alone. The index leaves out the defects' absorption, below the Tauc gap or under 0.25 eV in r²SCAN. A nearly gapless cell's index can be a fifth from the others'. In plain r²SCAN the mean gap of the cells is 0.49 eV at Γ, but 0.32 eV on the spectrum's mesh, so a gap at Γ can overstate a cell's band gap.", "check_against_measurements": {"summary": "Against measurements on chalcogenide films and glasses, this method's mean error, and its root-mean-square error in a change, were: density 3% low and 4% (32 cases, and 1 with no value); Young's modulus 14% low and 20% (32 cases); index 7% high and 11% (18 cases); dielectric constant κ 4% high and 24% (8 cases, and 2 with no value); Tauc gap 22% low and 29% (27 cases). Over amorphous materials of all sorts, they were 1% high and 2% for 50 bond lengths, and 1% high and 13% for 53 coordination numbers. Between like materials the Tauc gap did no better than predicting no change. There were too few cases to judge dielectric constant κ. No formation energy or thermal conductivity was compared. The check didn't have our DFT code's relaxation, spectra and levels, so the errors with those are untested.", "properties": {"density": {"bar": "met", "least_change_taken_as_resolved": "10%"}, "Young's modulus": {"bar": "missed, with an error in a change of 20%, against a bar of 13% and 44% for predicting no change", "least_change_taken_as_resolved": "22%"}, "refractive index": {"bar": "missed, with an error in a change of 11%, against a bar of 3.5% and 22% for predicting no change", "least_change_taken_as_resolved": "13%"}, "mean bond length": {"bar": "missed, with an error in a change of 2.7% among films, against a bar of 2% and 22% for predicting no change", "least_change_taken_as_resolved": "4%"}, "mean coordination number": {"bar": "missed, with an error in a change of 13% (15% among films), against a bar of 10% and 69% for predicting no change", "least_change_taken_as_resolved": "17%"}}, "failed": {"Tauc gap, between like materials": "an error in a change of 29%, against a bar of 9% and 24% for predicting no change"}}, "density_g_per_cm3": {"mean": 4.91, "standard_error": 0.037, "cells": 6}, "youngs_modulus_gpa": null, "refractive_index": {"mean": 3.907, "standard_error": 0.084, "cells": 6}, "static_dielectric_constant": {"mean": 21.966, "standard_error": 1.798, "cells": 3}, "tauc_gap_ev": {"mean": 0.606, "standard_error": 0.016, "cells": 6}, "mean_coordination": {"mean": 2.71, "standard_error": 0.012, "cells": 6}, "mean_bond_length_angstrom": {"mean": 2.554, "standard_error": 0.004, "cells": 6}, "formation_energy_ev_per_atom": {"mean": -0.016, "standard_error": 0.001, "cells": 6}, "reuss_lower_bound_on_youngs_modulus_gpa": null, "neighbours": {"Ge": {"Ge": {"number": 0.392, "median_distance_angstrom": 2.514}, "S": {"number": 0.985, "median_distance_angstrom": 2.259}, "Te": {"number": 2.363, "median_distance_angstrom": 2.633}}, "S": {"Ge": {"number": 2.094, "median_distance_angstrom": 2.259}, "Te": {"number": 0.021, "median_distance_angstrom": 2.606}}, "Te": {"Ge": {"number": 1.607, "median_distance_angstrom": 2.633}, "Te": {"number": 0.587, "median_distance_angstrom": 2.809}}}, "spectrum": {"note": "Near and below the gap it includes the defect states that so fast a quench leaves. There one cell's transition can dominate, and so coarse a mesh can exaggerate it. Points that those lowest transitions dominate are left out.", "photon_energy_ev": [0.1, 1.1, 1.6, 2.1, 2.6, 3.1, 3.6], "epsilon_2": [0.0, 4.757, 8.453, 10.287, 10.878, 10.556, 10.493]}, "each_cells_hse06_gap_between_levels_at_gamma_ev": [0.878, 0.747, 0.749, 0.803, 0.504, 0.82], "hse06_shift_of_the_spectrum_ev": 0.332, "each_cells_refractive_index": [4.213, 3.938, 3.949, 3.974, 3.739, 3.675], "notes_on_the_results": {"why_null": "Values of youngs_modulus_gpa and reuss_lower_bound_on_youngs_modulus_gpa that aren't known to be sound are left out.", "remarks": ["Cell 2 gave no response to a field. As VASP had left it, its ε∞ was very uneven or far too large, as a level in the gap can make it, and is left out.", "HSE06's highest filled and lowest empty levels at Γ may be a defect's.", "HSE06's shift is how much further apart it puts the six levels on each side of the gap, on average, than r²SCAN does.", "Tauc's line is fitted to the cells' mean r²SCAN spectrum of independent electrons, raised by HSE06's shift, where α is 100,000 to 400,000 cm⁻¹.", "The cells that have a spectrum have a mean density of 4.910 g/cm³.", "These cells' mean spectrum absorbs at the index's wavelength (α is about 30,000 cm⁻¹), so that figure is the real part."]}, "run_times": ["melt and quench on a learned NEP in LAMMPS, and an anneal on PET-MAD-S 1.6, 6 runs (100 atoms): 845 to 1,096 s each on 4 vCPUs (AMD EPYC).", "r²SCAN+rVV10 relaxation in our DFT code, 6 runs (100 atoms): 64 to 158 s each on 8 vCPUs (AMD EPYC, Intel Xeon).", "r²SCAN optical spectrum and HSE06 levels in our DFT code, 6 runs (100 atoms): 103 to 278 s each on 16 vCPUs (AMD EPYC, Intel Xeon)."]}